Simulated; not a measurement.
{"formula": "Li3CoMn2O6", "space_group": "C2", "property": "magnetic ordering temperature, exchange couplings and magnons", "method": {"name": "r²SCAN+U (U = 2.3 eV on Co and 1.7 eV on Mn) fit to collinear orders' energies, with a classical Monte Carlo", "program": "The DFT code and UppASD 6.0.2", "known_error": "On oxides and fluorides with a U it was mostly too low, and came within a quarter of the measured ordering temperature for 7 of 9 in our first test but only 1 of 11 in a second, where it gave 0.1 to 2 times the measured one, and it was far too high for a ferromagnetic iodide."}, "notes": ["These values belong to the calculated collinear order, which may well not be the real one, and another order would have others.", "The couplings are from the energies of collinear orders, with the relaxed crystal held. 24 runs were made, in cells of up to 24 atoms. The k-meshes have 42 to 84 points.", "The Curie–Weiss temperature is much rougher than an ordering temperature, and can have the wrong sign where couplings compete.", "A coupling's neighbours are the number of such pairs that an atom of its first site has, on average.", "With a U the couplings and magnons may still be too strong. Classical spins order too low, which can hide that in the temperature.", "An element's sites are numbered as they come in the structure.", "The remaining notes are on the crystal's structure and ground state.", "In our tests on oxides, the gap in r²SCAN with a U missed measured ones by 0.5 eV on average, and was about as often too wide as too narrow.", "r²SCAN+U can choose the wrong magnetic order, or give one to a crystal that really has none."], "caution": "Some of these results are doubtful; see the notes after them.", "structure": {"cell": {"a": 5.184, "b": 8.634, "c": 5.141, "beta": 111.93}, "sites": [["Li", "2a", 0, 0, 0], ["Li", "2a", 0, 0.3307, 0], ["Li", "2a", 0, 0.6684, 0], ["Co", "2b", 0, 0.4992, 0.5], ["Mn", "2b", 0, 0.1708, 0.5], ["Mn", "2b", 0, 0.8381, 0.5], ["O", "4c", 0.2213, 0.005, 0.7291], ["O", "4c", 0.2327, 0.3215, 0.7418], ["O", "4c", 0.2407, 0.1767, 0.2881]], "relaxed_in": "r²SCAN+U (U = 2.3 eV on Co and 1.7 eV on Mn)", "starting_structure": "a calculated one from the Materials Project"}, "values": {"neel_temperature_K": null, "mean_field_temperature_K": null, "curie_weiss_temperature_K": 37, "model_keeps_the_order": null, "magnon_bandwidth_meV": null, "mean_spins_with_what_they_induce_μB": {"Co": 3.0, "Mn1": 3.0, "Mn2": 4.0}, "chief_couplings": [{"pair": "Mn1–Mn2", "distance_Å": 2.87, "neighbours": 1, "spins": "opposed", "J_meV": -9.2}, {"pair": "Mn1–Mn2", "distance_Å": 2.97, "neighbours": 2, "spins": "parallel", "J_meV": 10.4}, {"pair": "Mn1–Mn2", "distance_Å": 5.03, "neighbours": 2, "spins": "parallel", "J_meV": 0.35}, {"pair": "Co–Mn2", "distance_Å": 2.93, "neighbours": 1, "spins": "opposed", "J_meV": 1.5}, {"pair": "Co–Mn2", "distance_Å": 2.94, "neighbours": 2, "spins": "parallel", "J_meV": 3.9}, {"pair": "Co–Mn1", "distance_Å": 2.99, "neighbours": 2, "spins": "opposed", "J_meV": -2.9}, {"pair": "Co–Co", "distance_Å": 5.18, "neighbours": 2, "spins": "parallel", "J_meV": -5.1}]}, "ground_state": {"method": "r²SCAN+U", "program": "dft", "energy_above_hull_meV_per_atom": 26, "magnetic_order": "antiferromagnetic"}, "notes_on_the_results": {"notes": ["They are fitted to E = −Σ J e·e over pairs of unit vectors, so a positive J favours parallel spins. There are 16 couplings, out to 5.2 Å, which take in those of longer bonds. Of the couplings, 9 are too small to tell from none, and taken as none. The fit has no separate term for 2 bonds within that reach, the shortest at 5.18 Å, so their couplings are either missing or taken in by others. The fit misses the energies by 0.41 meV per spin, where those energies span 25 meV per spin. With only 7 of the couplings it misses by 0.74, so the others may be standing in for something else, and the results are rough.", "All of one atom's couplings add up to: Co +1.77, Mn1 +36.5, Mn2 +37.0 meV. In such a sum each counts as positive where it favours this order. In the model, parallel spins lie 9.0 meV per spin above this order, with the structure held.", "Cooled in UppASD, the model ends in a spiral or canted state, 0.59 meV per spin below this order. That gain is 4.5% of the cooled state's energy. In that state the Co–Mn2 pairs at 2.94 Å that are parallel in this order have a mean cosine of +0.58, and the Co–Co pairs at 5.18 Å that are parallel in this order have a mean cosine of −0.32. The gain is under twice what the fit misses its own energies by, so it doesn't show which state is really lower.", "In a classical Monte Carlo (UppASD) the cooled state orders at 63 K, against 126 K in mean field. Since that state isn't the collinear order that was calculated, neither of its temperatures is given as a value. In one direction its order has next to no stiffness, since its layers or chains are hardly coupled or since couplings cancel, and a lone layer or chain of such spins never quite orders. So the Monte Carlo's figure is only an estimate: the temperature at which the order spreads across the finite sample that was simulated, or across one of its layers. Whether and where the real crystal orders would depend on its anisotropy and on quantum fluctuations, which are left out.", "With the same couplings, quantum spins that all had one S would have mean-field and Curie–Weiss temperatures (S + 1)/S times as large as these classical ones. But the model's moments differ in size, and if the real spins do too, no such factor holds."]}, "run_times": {"this_property": ["r²SCAN+U single point, 22 runs (spin-polarised): from 11 s (12 atoms, 84 k-points) to 29 s (24 atoms, 48 k-points) on 4 vCPUs (AMD EPYC), summing to 6.4 min.", "r²SCAN+U single point, 2 runs (24 atoms, 48 k-points, spin-polarised): 16 to 18 s each on 16 vCPUs (Intel Xeon).", "UppASD, classical Heisenberg Monte Carlo temperature scan with the model's ground state (6 spins and 22 couplings per cell, supercells of some thousands of spins): 40 s on 16 vCPUs (AMD EPYC).", "Together these used 45 vCPU-minutes."]}}